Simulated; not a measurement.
{"formula": "BaMnSi2S6", "space_group": "C2/c", "property": "band gap", "method": {"name": "HSE06, without phonons or spin–orbit coupling", "program": "dft", "known_error": "In our tests on eight chalcogenides of divalent manganese, HSE06 missed the measured gap by 0.3 eV on average, and was about 1 eV too narrow in the one oxide."}, "notes": ["Whether the gap is direct is judged in the zone of the magnetic cell, which is twice as large as the crystal's primitive cell and folds its bands.", "Excitations within a partly filled d shell can absorb light far below this gap.", "The remaining notes are on the crystal's structure and ground state.", "r²SCAN can choose the wrong magnetic order, or give one to a crystal that really has none."], "structure": {"cell": {"a": 12.43, "b": 11.466, "c": 6.672, "beta": 107.33}, "sites": [["Ba", "4e", 0, 0.1928, 0.25], ["Mn", "4e", 0, 0.607, 0.25], ["Si", "8f", 0.2181, 0.0903, 0.7738], ["S", "8f", 0.1071, 0.4285, 0.1364], ["S", "8f", 0.1383, 0.0276, 0.0062], ["S", "8f", 0.1583, 0.2586, 0.696]], "relaxed_in": "r²SCAN", "starting_structure": "a calculated one from the Alexandria database"}, "values": {"band_gap_eV": 3.14, "gap_type": "indirect", "least_direct_gap_eV": 3.31}, "ground_state": {"method": "r²SCAN", "program": "dft", "energy_above_hull_meV_per_atom": 73, "band_gap_eV": 2.25, "magnetic_order": "antiferromagnetic"}, "run_times": {"this_property": ["HSE06 single point with band energies (40 atoms, 12 k-points, bands at 8 k-points, spin-polarised): 64 s on 32 vCPUs (AMD EPYC)."]}}